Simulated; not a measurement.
{"formula": "MgZnSn2As4", "space_group": "I-4", "property": "thermal expansion", "method": {"name": "the quasi-harmonic approximation to first order (Grüneisen's relation), by finite displacements in r²SCAN+rVV10", "program": "The DFT code for the forces and stresses, with our own scripts for the phonons and their sums", "known_error": "In our test of r²SCAN on 31 insulators without moments, mostly simple and all bonded in three dimensions, the mean coefficient near 300 K was typically 9% from the measured one, and nine in ten were within 20%, while the seven whose axes were compared, all uniaxial, were typically 1 × 10⁻⁶/K off along an axis and 4 at worst, which a crystal that expands more may exceed."}, "notes": ["The phonons are frozen waves at 3 special wavevectors, in supercells of up to 16 atoms, with the crystal pulled and pushed by up to 0.8%.", "The modes and the stiffness are kept as at 0 K, so above 300 K a real crystal's coefficient usually rises further than these do.", "The full quasi-harmonic approximation, which lets the crystal soften as it swells and here, as a simplification, takes each frequency as a straight line in the strain, tends to overshoot in insulators.", "The listed modes are at the volume of 0 K, and their Grüneisen parameters are for pressure from all sides. A single mode's is less sure than a group's, above all at a low frequency.", "Left out are defects, melting and other changes of phase, and any anharmonicity beyond the modes' shift with strain.", "A mean coefficient is over the directions, and at one temperature unless a range is named. The bulk moduli are Reuss's bound. Those at 0 and 300 K are the static lattice's at those temperatures' volumes, so they have only the softening that comes from swelling. The modes are grouped by frequency, and their Grüneisen parameters are weighted by heat capacity. Those, the thermal pressures and any compliances are at the volume of 0 K with zero-point motion, and the mean coefficient is the thermal pressure over three times the modulus there.", "Wavevectors q are in the reciprocal axes of the conventional cell.", "The values leave out spin–orbit coupling."], "caution": "The crystal's structure or ground state is in some doubt; see the notes after the results.", "structure": {"cell": {"a": 5.942, "c": 11.848}, "sites": [["Mg", "2a", 0, 0, 0], ["Zn", "2c", 0, 0.5, 0.25], ["Sn", "2b", 0, 0, 0.5], ["Sn", "2d", 0, 0.5, 0.75], ["As", "8g", 0.2376, 0.2593, 0.1288]], "relaxed_in": "r²SCAN+rVV10", "starting_structure": "a calculated one from the Open Quantum Materials Database"}, "values": {"mean_linear_expansion_at_300_K_1e-6_per_K": 5.2, "expansion_by_axis_at_300_K_1e-6_per_K": {"a": 5.4, "b": 5.4, "c": 4.6}, "thermal_pressure_by_axis_at_300_K_MPa_per_K": {"a": 0.91, "b": 0.91, "c": 0.9}, "compliances_at_0_K_per_TPa": {"S11 + S12": 12.7, "S13": -6.88, "S33": 19.1}, "mean_linear_expansion_by_temperature_1e-6_per_K": {"100 K": 1.7, "200 K": 4.4, "300 K": 5.2, "400 K": 5.5, "500 K": 5.6, "700 K": 5.8, "1000 K": 5.8, "1300 K": 5.9}, "mean_linear_expansion_from_300_to_1000_K_1e-6_per_K": 5.7, "fully_quasi_harmonic_expansion_at_300_K_1e-6_per_K": 5.3, "mean_gruneisen_parameter_at_300_K": 0.61, "mean_frequency_by_third_of_the_modes_cm-1": {"lowest": 67, "middle": 178, "highest": 254}, "gruneisen_parameter_by_third_of_the_modes": {"lowest": -0.8, "middle": 1.3, "highest": 1.4}, "part_of_mean_expansion_by_third_of_the_modes_1e-6_per_K": {"lowest": -2.3, "middle": 3.7, "highest": 3.8}, "thermal_pressure_at_300_K_MPa_per_K": 0.91, "zero_point_swelling_percent_of_volume": 0.36, "volume_at_300_K_Å3_per_atom": 26.3, "density_at_300_K_g_per_cm3": 4.95, "static_bulk_modulus_GPa": 60, "bulk_modulus_at_0_K_GPa": 59, "bulk_modulus_at_300_K_GPa": 58, "heat_capacity_at_constant_pressure_at_300_K_J_per_K_mol_atoms": 23.5, "specific_heat_at_300_K_J_per_g_K": 0.299, "calculated_wavevectors": [{"at": "q = (0, 0, 1)", "percent_of_zone": 25.0, "modes_as_cm-1_and_gruneisen_parameter": [[52, -0.8], [52, -0.8], [57, -1.2], [57, -1.2], [63, -1.7], [68, -1.3], [68, -1.3], [72, -1.5], [107, 1.2], [123, 1.2], [193, 1.59], [193, 1.59], [195, 1.26], [199, 1.08], [214, 1.83], [221, 1.38], [221, 1.38], [228, 1.32], [228, 1.32], [231, 1.3], [232, 1.14], [293, 1.62], [293, 1.62], [314, 1.53]]}, {"at": "q = (1/2, 0, 1/2)", "percent_of_zone": 50.0, "modes_as_cm-1_and_gruneisen_parameter": [[50, -0.8], [61, -0.4], [66, -0.4], [69, -0.5], [74, -0.2], [75, -0.3], [90, -0.3], [101, -0.1], [109, 1.1], [136, 1.0], [156, 1.2], [169, 1.1], [192, 1.48], [198, 1.42], [210, 1.77], [215, 1.54], [224, 1.4], [227, 1.37], [229, 1.41], [230, 1.33], [233, 1.2], [296, 1.58], [298, 1.7], [299, 1.56]]}, {"at": "q = (1/2, 1/2, 0)", "percent_of_zone": 25.0, "modes_as_cm-1_and_gruneisen_parameter": [[45, -2.0], [47, -1.8], [50, -1.5], [50, -1.8], [59, -0.8], [66, -0.8], [82, -0.1], [91, 0.0], [136, 1.1], [147, 1.0], [174, 0.77], [178, 0.58], [199, 1.62], [206, 1.78], [209, 1.66], [220, 1.42], [220, 1.2], [223, 1.41], [225, 1.26], [228, 1.5], [229, 1.34], [292, 1.64], [294, 1.62], [310, 1.61]]}]}, "ground_state": {"method": "r²SCAN+rVV10", "program": "dft", "energy_above_hull_meV_per_atom": 8, "magnetic_order": "none"}, "notes_on_the_results": {"notes": ["As a check, a set that samples the zone more coarsely (2 special wavevectors, in supercells of up to 16 atoms) gives a mean coefficient of 5.1 × 10⁻⁶/K and a mean Grüneisen parameter of 0.61, both at 300 K. Along an axis the two sets' coefficients differ by up to 0.4 × 10⁻⁶/K. Both sets were chosen by the learned potentials PET-OMAD and PET-MAD, which give 6.5 and 5.7 × 10⁻⁶/K for the mean coefficient at 300 K, on structures that the potentials relaxed and DFT didn't.", "In the coarser set of wavevectors, the Grüneisen parameters of the groups of modes differ by up to 0.05, and their mean frequencies by up to 1%.", "Modes with a negative Grüneisen parameter, which stiffen as the crystal swells, take 2.3 × 10⁻⁶/K from the mean coefficient, which is 31% of what the rest adds. In the coarser set that share is 32%. They lie at 59 cm⁻¹ on average, with 44% of their kinetic energy on As.", "In DFT the crystal has no imaginary mode at the wavevectors that were calculated for these numbers, near the volume that zero-point motion gives it. It is stable throughout the zone in the learned potentials PET-OMAD, PET-MAD and PET-OMat, on structures that the potentials relaxed and DFT didn't.", "A separate calculation of its harmonic spectrum, by frozen waves, found no imaginary mode at its own wavevectors.", "The remaining notes are on the crystal's structure and ground state.", "At its size, the gap in r²SCAN+rVV10 is typically 20 to 40% too narrow, by our tests, and can be under half the real one."]}, "run_times": {"this_property": ["The learned potential PET-OMAD, relaxation, and quasi-harmonic phonons in supercells (8-atom unit cell): 2.1 min on 4 vCPUs (AMD EPYC).", "The learned potential PET-MAD, relaxation, and quasi-harmonic phonons in supercells (8-atom unit cell): 3.0 min on 4 vCPUs (AMD EPYC).", "The learned potential PET-OMat, relaxation, and quasi-harmonic phonons in supercells (8-atom unit cell): 2.0 min on 4 vCPUs (AMD EPYC).", "r²SCAN+rVV10 single point, 16 runs (8 atoms, 245 k-points): 16 to 23 s each on 4 vCPUs (AMD EPYC), summing to 4.9 min.", "r²SCAN+rVV10 single point, 176 runs (16 atoms): from 15 s (128 k-points) to 74 s (144 k-points) on 16 vCPUs, summing to 83 min.", "Together these used 23 vCPU-hours."]}}